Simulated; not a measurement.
{"kind": "a ferroelectric domain wall's energy and its barrier to moving", "material": "HfO₂", "phase": "the polar orthorhombic phase (Pca2₁), with its long axis a, its polar and spacer layers of oxygen stacked along b, and its polar axis c. Its non-polar parent is taken as the cubic fluorite", "condition": "a bulk crystal strained across its polar axis, by 0% along a and +1.5% along b, with c relaxed, as in a film", "wall": "180° wall on (010), with the tetragonal pattern kept and the polar layers in register", "domains": "B is A under the operation (−a,b,−c) about a cation's site of the cubic fluorite. The tetragonal pattern is the oxygen columns' alternating shift along a.", "route": "As the wall moves, each oxygen stays within its own tetrahedron of cations.", "method": "Plane-wave PAW DFT at 0 K, with no applied field and no zero-point energy, in our DFT code, whose builds are named with the runs below. The main method is r²SCAN+rVV10, on whose forces the structures were relaxed. The periodic cell has 132 sites and two walls, and is 56 Å long. Its first two vectors are the single domain's, and its third was free, under that domain's own stress, so that the energies are enthalpies. The two domains were joined at a plane and relaxed, from 1 start. The learned potential PET-MAD then relaxed 15 shaken or shifted copies of one wall, and DFT tried 1 of the other forms that it found. The step is a climbing elastic band of 9 images, on which one wall moves by 5.09 Å to its next like place, everywhere at once. PET-MAD relaxed 4 starting paths, and DFT 1 of them, with steps that the potential proposed. For those starts and steps, a rough term for long-range electric fields was added to the potential. All that was done again in r²SCAN and PBEsol, each from its own relaxed crystal. The values in LDA and HSE06 are single points on the main method's structures, stretched to each one's own lattice, which tend to agree better than separate relaxations would. At this wall the LDA can favour the form halfway through a step, where it usually has no point. So its barriers, which count from a band's ends, can lie far under its highest climbs, as they did by 21 to 69% in three alloys that are rich in Zr. VASP 6.6.1 repeated the main method's points, with its own PAW potentials at 600 eV. Our DFT code's energies are on a 4×4×1 k-mesh through Γ, where the relaxations had it shifted, at a cutoff of 540 eV (510 in HSE06). Its search for lower electronic states was on for each of those points, which were closed shells, without spin. A real wall moves far more easily, by small nuclei and with the help of heat.", "numerical_checks": "In a few early wurtzites and PbTiO₃, VASP's wall energies and barriers on the same structures lay within 3% of these. In 19 walls a search three times as wide changed no energy by over 0.1%, and lowered no barrier by over 3.4 mJ/m² (7%). In short cells of 17 wurtzites and PbTiO₃ the RPA's wall energies lay 3 to 14% over r²SCAN's, and its barriers within 9%. In AgI, CuI and CuBr its energies were 25 to 290% higher, and its barriers up to 41%. In nine fluorites its energies lay within 3%, but for the Pbca wall's, which were about 10 mJ/m² (35 to 71%) lower, and its barriers were up to 54% higher. In longer cells GaN's values moved by under 1%, and the energy and barrier of PbTiO₃'s 90° wall by 1.5 and 11%.", "series": ["The 180° wall on (010), with the tetragonal pattern kept and the polar layers in register, moving so that each oxygen stays within its own tetrahedron of cations, in bulk HfO₂ that is strained across its polar axis, changing the strain along b"], "lab_check": "No measured wall energy, barrier or binding energy was found for HfO₂ or ZrO₂, so these values are unchecked. Of the first twelve 180° walls calculated in Hf₀.₅Zr₀.₅O₂, the main method's lowest is the one that is locally Pbca, which is the one that has been imaged (PMC8814215). That is a weak test, since earlier calculations agree. A preprint's line scans find more La at two of HfO₂'s walls than in the domains (arXiv:2603.15041), and our mark, set beforehand, was that La paired with a vacancy binds by over 0.05 eV at more than half of the walls. It does so at four of the six that were calculated, one of them by only 0.07 eV, and the other two give no binding, since the vacancy hops. That too is weak, as it tests only a sign, and our rule for telling a hop was settled after those runs.", "wall_energy_mJ_per_m2": {"r²SCAN+rVV10": 380.2, "r²SCAN": 348.4, "PBEsol": 357.1, "LDA": 402.0, "HSE06": 335.8, "r²SCAN+rVV10 in VASP": 389.1}, "barrier_to_one_step_mJ_per_m2": {"r²SCAN+rVV10": 81.5, "r²SCAN": 86.8, "PBEsol": 73.6, "LDA": 61.8, "HSE06": 79.5, "r²SCAN+rVV10 in VASP": 88.6}, "agreement": "The methods agree on the sign of the wall's energy, and span 16% of the largest value. The methods agree on the sign of the barrier, and span 29% of the largest value.", "frame": "The wall lies in the xy plane, with the domain A above it and B below, and a step moves it upwards, so that B grows. From the non-polar parent, A's cations are shifted against its anions towards +x, and B's towards −x, and at a 90° wall both towards +z as well. A row is a line of atoms along x.", "in_r²SCAN+rVV10": {"single_domain": {"lattice_Å": {"a": 5.231, "b": 5.093, "c": 5.019}, "tensile_stress_GPa": {"a": 1.7, "b": 5.7, "c": 0.0}, "change_of_polarisation_as_the_wall_passes_by_Berry_phases_µC_per_cm2": 103.8}, "expansion_across_the_wall_pm": 8, "offset_of_A's_cation_lattice_from_B's_along_x_and_y_pm": [-2, 0], "rows_across_the_wall": {"columns": "element, height above the wall (Å), shift along x (Å) from the middle of its four cations in the cubic parent", "rows": ["O -7.6 0.547", "O -7.6 0.554", "O -5.1 0.010", "O -5.1 0.011", "O -2.5 0.429", "O -2.5 0.491", "O 0.0 -0.002", "O 0.0 -0.001", "O 2.6 -0.432", "O 2.6 -0.492", "O 5.1 -0.009", "O 5.1 -0.011", "O 7.6 -0.547", "O 7.6 -0.553"]}, "bonds_and_charges": {"about": "An ion's neighbours are the counter-ions within 1.27 times the mean of its three shortest bonds.", "in_a_domain": {"O": {"least_and_most_Bader_charge": [-1.37, -1.36]}, "Hf": {"ions_by_number_of_neighbours": {"7": 4}, "shortest_mean_longest_bond_Å": [2.041, 2.15, 2.24], "least_and_most_Bader_charge": [2.74, 2.74]}}, "within_2.9_Å_of_the_wall": {"O": {"least_and_most_Bader_charge": [-1.39, -1.35]}, "Hf": {"ions_by_number_of_neighbours": {"7": 4}, "shortest_mean_longest_bond_Å": [2.031, 2.166, 2.404], "least_and_most_Bader_charge": [2.74, 2.74]}}, "the_same_at_the_top_of_the_step": {"Hf": {"ions_by_number_of_neighbours": {"8": 4}, "shortest_mean_longest_bond_Å": [2.031, 2.232, 2.597], "least_and_most_Bader_charge": [2.74, 2.74]}, "O": {"least_and_most_Bader_charge": [-1.38, -1.36]}}}, "step": {"wall's_area_in_the_cell_Å2": 26.3, "images'_energies_meV": [0, 19, 68, 113, 133, 131, 133, 126, 77, 22, 0], "share_of_the_step's_dipole_by_formal_charges": [0.0, 0.07, 0.15, 0.25, 0.39, 0.48, 0.59, 0.71, 0.82, 0.93, 1.0], "furthest_move": "O, by 1.17 Å", "order": "The cell's 2 moving rows go together.", "field_that_would_tilt_every_image_below_the_start_to_first_order_MV_per_cm": 5.2}}, "in_r²SCAN": {"lattice_Å": {"a": 5.246, "b": 5.105, "c": 5.034}, "tensile_stress_GPa": {"a": 1.6, "b": 5.6, "c": 0.0}, "change_of_polarisation_as_the_wall_passes_by_Berry_phases_µC_per_cm2": 99.7}, "in_PBEsol": {"lattice_Å": {"a": 5.228, "b": 5.093, "c": 5.017}, "tensile_stress_GPa": {"a": 1.6, "b": 5.4, "c": 0.0}, "change_of_polarisation_as_the_wall_passes_by_Berry_phases_µC_per_cm2": 104.4}, "band_edges": {"about": "On the k-mesh, with the potentials lined up in the middles of the domains.", "r²SCAN+rVV10": {"gap_of_a_single_domain_eV": 4.964, "gap_of_the_cell_with_walls_eV": 4.808, "shifts_of_its_valence_and_conduction_edges_eV": [0.17, 0.01]}, "HSE06": {"gap_of_a_single_domain_eV": 6.095, "gap_of_the_cell_with_walls_eV": 5.955, "shifts_of_its_valence_and_conduction_edges_eV": [0.16, 0.02]}}, "structure_in_r²SCAN+rVV10": {"about": "The atoms within 5.5 Å of the plane where the domains were joined, in Å.", "cell": [[5.019, 0.0, 0.0], [0.0, 5.231, 0.0], [0.0, 0.003, 56.19]], "atoms": ["O 1.277 1.201 -5.304", "O 3.786 1.414 -5.304", "O 1.277 3.810 -4.948", "O 3.786 4.037 -4.948", "Hf 0.005 2.469 -3.930", "Hf 2.514 0.147 -3.930", "O 1.724 1.857 -2.864", "O 4.234 0.758 -2.863", "O 1.787 4.503 -2.270", "O 4.296 3.344 -2.270", "Hf 0.077 -0.092 -1.233", "Hf 2.587 2.707 -1.233", "O 1.254 1.135 0.005", "O 3.763 1.480 0.005", "O 1.256 3.681 0.003", "O 3.765 4.166 0.003", "Hf -0.075 2.708 1.240", "Hf 2.434 -0.092 1.240", "O 0.784 1.858 2.872", "O 3.294 0.757 2.872", "O 0.724 4.503 2.277", "O 3.234 3.343 2.277", "Hf -0.002 0.147 3.938", "Hf 2.507 2.469 3.938", "O 1.236 1.201 5.311", "O 3.746 1.414 5.311", "O 1.234 3.809 4.956", "O 3.744 4.037 4.955"]}, "run_times": ["r²SCAN+rVV10 relaxation of the unit cell in our DFT code, with starts or steps proposed by the learned potential PET-MAD, and its Berry phases, 2 runs (12 atoms): 73 to 248 s each on 8 vCPUs (AMD EPYC, Intel Xeon).", "r²SCAN+rVV10 relaxations and elastic bands of a clean wall in our DFT code, with starts or steps proposed by the learned potential PET-MAD and a rough term for long-range fields (132 atoms): 8,765 s on 16 vCPUs (Intel Xeon).", "r²SCAN+rVV10 single points in our DFT code, with a search for lower electronic states (132 atoms): 3,151 s on 16 vCPUs (Intel Xeon).", "LDA relaxation of the unit cell in our DFT code, with starts or steps proposed by the learned potential PET-MAD, and its Berry phases, 2 runs (12 atoms): 55 to 359 s each on 8 vCPUs (AMD EPYC, Intel Xeon).", "LDA single points in our DFT code, with a search for lower electronic states (132 atoms): 300 s on 16 vCPUs (AMD EPYC).", "HSE06 relaxation of the unit cell in our DFT code, with starts or steps proposed by the learned potential PET-MAD, 2 runs (12 atoms): 63 to 114 s each on 8 vCPUs (AMD EPYC, Intel Xeon).", "HSE06 single points in our DFT code, with a search for lower electronic states (132 atoms): 164 s on one H100.", "r²SCAN relaxation of the unit cell in our DFT code, with starts or steps proposed by the learned potential PET-MAD, and its Berry phases, 2 runs (12 atoms): 61 to 63 s each on 8 vCPUs (AMD EPYC).", "r²SCAN relaxations and elastic bands of a clean wall in our DFT code, with starts or steps proposed by the learned potential PET-MAD and a rough term for long-range fields (132 atoms): 7,141 s on 16 vCPUs (Intel Xeon).", "r²SCAN single points in our DFT code, with a search for lower electronic states (132 atoms): 2,208 s on 16 vCPUs (Intel Xeon).", "PBEsol relaxation of the unit cell in our DFT code, with starts or steps proposed by the learned potential PET-MAD, and its Berry phases, 2 runs (12 atoms): 63 to 92 s each on 8 vCPUs (AMD EPYC).", "PBEsol relaxations and elastic bands of a clean wall in our DFT code, with starts or steps proposed by the learned potential PET-MAD and a rough term for long-range fields (132 atoms): 4,433 s on 16 vCPUs (AMD EPYC).", "PBEsol single points in our DFT code, with a search for lower electronic states (132 atoms): 299 s on 16 vCPUs (Intel Xeon)."]}